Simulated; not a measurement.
{"formula": "C27H20Br2O3", "space_group": "P1", "property": "band gap under pressure", "method": {"name": "r²SCAN+rVV10, from cells of slightly less and more volume with the shape and atoms relaxed, at 0 K", "program": "dft", "known_error": "In our tests of r²SCAN on nine mostly stiff crystals without moments, the gap's dE/d ln V was on average 1.0 eV from the measured one and its dE/dP 7 meV per GPa, though a soft crystal's error per GPa can be many times that."}, "notes": ["Its molecules, chains or layers are only weakly bound to one another, so the modulus, and any slope per GPa, is rough.", "The remaining notes are on the crystal's structure and ground state.", "In a crystal of molecules, the gap in r²SCAN+rVV10 was typically 35 to 45% narrower than by G₀W₀ in our tests."], "caution": "Some of these results are doubtful; see the notes after them.", "values": {"gap_slope_with_pressure_meV_per_GPa": -44.7, "gap_slope_with_log_volume_eV": 0.54, "least_direct_gap_slope_with_log_volume_eV": 0.54, "hydrostatic_bulk_modulus_GPa": 12.0}, "structure": {"cell": {"a": 8.077, "b": 8.312, "c": 8.962, "alpha": 95.34, "beta": 104.42, "gamma": 108.07}, "sites": [["C", "1a", 0, 0, 0], ["C", "1a", -0.0031, 0.6176, 0.8318], ["C", "1a", 0.0565, 0.5762, 0.1155], ["C", "1a", 0.0794, 0.6964, 0.7049], ["C", "1a", 0.1121, 0.9496, 0.2584], ["C", "1a", 0.1158, 0.9383, 0.1029], ["C", "1a", 0.1411, 0.6542, 0.9912], ["C", "1a", 0.1858, 0.8859, 0.7629], ["C", "1a", 0.1859, 0.4592, 0.3584], ["C", "1a", 0.1891, 0.5154, 0.2177], ["C", "1a", 0.239, 0.8553, 0.0511], ["C", "1a", 0.2968, 0.5814, 1.0018], ["C", "1a", 0.3178, 0.9363, 0.925], ["C", "1a", 0.3287, 0.408, 0.4327], ["C", "1a", 0.3301, 0.5196, 0.1523], ["C", "1a", 0.4702, 0.413, 0.3674], ["C", "1a", 0.4735, 0.4687, 0.2262], ["C", "1a", 0.5871, 0.2024, 0.7082], ["C", "1a", 0.6633, 0.0868, 0.6589], ["C", "1a", 0.6989, 0.3734, 0.7667], ["C", "1a", 0.8461, 0.1376, 0.667], ["C", "1a", 0.8747, 0.068, 0.2016], ["C", "1a", 0.8792, 0.0655, 0.0481], ["C", "1a", 0.8833, 0.4291, 0.775], ["C", "1a", 0.9367, 0.6633, 0.548], ["C", "1a", 0.9555, 0.3087, 0.7252], ["C", "1a", 0.9914, 0.0129, 0.3087], ["H", "1a", -0.0086, 0.0194, 0.4297], ["H", "1a", 0.0027, 1.0002, 0.88], ["H", "1a", 0.0982, 0.3472, 0.7298], ["H", "1a", 0.0744, 0.4541, 0.4065], ["H", "1a", 0.1825, 0.6393, 0.6932], ["H", "1a", 0.2045, 0.9072, 0.3425], ["H", "1a", 0.3312, 0.3628, 0.5426], ["H", "1a", 0.3537, 0.8733, 0.1544], ["H", "1a", 0.3724, 0.0764, 0.9585], ["H", "1a", 0.4303, 0.8919, 0.9165], ["H", "1a", 0.444, 0.1608, 0.7017], ["H", "1a", 0.5792, 0.373, 0.4303], ["H", "1a", 0.5842, 0.4742, 0.1763], ["H", "1a", 0.641, 0.4648, 0.8071], ["H", "1a", 0.7913, 0.1144, 0.9672], ["H", "1a", 0.8303, 0.7148, 0.5593], ["H", "1a", 0.8719, 0.5256, 0.5018], ["H", "1a", 0.9028, 0.6825, 0.8518], ["H", "1a", 0.9035, 0.0457, 0.6285], ["H", "1a", 0.997, 0.7233, 0.4621], ["O", "1a", 0.1689, 0.993, 0.6814], ["O", "1a", 0.3799, 0.5786, 0.9064], ["O", "1a", 0.9069, 0.5664, 0.1254], ["Br", "1a", 0.5164, 0.8512, 0.5778], ["Br", "1a", 0.7075, 0.1555, 0.2666]], "relaxed_in": "r²SCAN+rVV10", "starting_structure": "a measured one from the Crystallography Open Database"}, "ground_state": {"method": "r²SCAN+rVV10", "program": "dft", "energy_above_hull_meV_per_atom": 210, "band_gap_eV": 2.8, "magnetic_order": "none"}, "notes_on_the_results": {"notes": ["With 2% less and more volume (steps of 0.02 in ln V), and the shape and atoms relaxed, the pressure changes by +0.26 and −0.22 GPa, which is a bulk modulus of 12.0 GPa. Each 1% of volume changes a by 0.19%, b by 0.53% and c by 0.38%, and the angles too.", "The r²SCAN+rVV10 gap changes by −11 meV when squeezed and by +10 meV when stretched, so dE/d ln V is 0.54 eV and dE/dP is −44.7 meV per GPa.", "The gap stays direct, so the least direct gap has nearly the same slope.", "A slope of under 1 eV in the volume is within the method's error, so even its sign is unsure.", "The remaining notes are on the crystal's structure and ground state.", "Its volume ends 6% smaller than in the measured structure from which it began. The calculation leaves out thermal and zero-point expansion."]}, "run_times": {"this_property": ["r²SCAN+rVV10 relaxation in a fixed cell, 11 runs (52 atoms, 96 k-points): from 49 s (1 step) to 4.6 min (8 steps) on 16 vCPUs, summing to 31 min.", "r²SCAN+rVV10 single point with band energies, 3 runs (52 atoms, 18 k-points): from 22 s (bands at 53 k-points) to 60 s (bands at 63 k-points) on 16 vCPUs (Intel Xeon), summing to 2.2 min.", "Together these used 9.0 vCPU-hours."]}}